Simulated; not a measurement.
{"formula": "La2HfVN5", "space_group": "Cmc2_1", "property": "elastic stiffness", "method": {"name": "r²SCAN, from the stresses under strains of about 1% with the atoms relaxed, at 0 K", "program": "dft", "known_error": "In our tests of r²SCAN on semiconductors and insulators without moments, the bulk modulus was typically 6% from the measured one (167 crystals), and the shear modulus 4%, mostly too high (57)."}, "notes": ["The constants are the independent ones, in Voigt's notation, with x along a and y in the plane of a and b.", "The first three moduli are a polycrystal's, as Hill's means of Reuss's and Voigt's bounds, and they give the sound speeds and the Debye temperature. The hydrostatic bulk modulus is a single crystal's, in the limit of zero pressure. The minimum conductivity is Cahill's estimate of what vibrations alone would carry in the same solid fully disordered, at high temperature, and isn't the crystal's.", "An elastically stable crystal can still have unstable vibrations.", "The values leave out spin–orbit coupling.", "The remaining notes are on the crystal's structure and ground state.", "The gap in r²SCAN is typically 20 to 30% too narrow, by our tests."], "structure": {"cell": {"a": 3.385, "b": 14.308, "c": 10.668}, "sites": [["La", "4a", 0, 0.1142, 0], ["La", "4a", 0, 0.136, 0.3448], ["Hf", "4a", 0, 0.2028, 0.6397], ["V", "4a", 0, 0.4494, 0.2416], ["N", "4a", 0, 0.0353, 0.6657], ["N", "4a", 0, 0.2929, 0.0132], ["N", "4a", 0, 0.3284, 0.2843], ["N", "4a", 0, 0.3432, 0.6653], ["N", "4a", 0, 0.4953, 0.8857]], "relaxed_in": "r²SCAN", "starting_structure": "a calculated one from the Alexandria database"}, "values": {"bulk_modulus_GPa": 137, "shear_modulus_GPa": 62.3, "young_modulus_GPa": 162, "poisson_ratio": 0.3, "elastically_stable": true, "elastic_constants_GPa": {"C11": 312, "C12": 105, "C13": 70.9, "C22": 186, "C23": 120, "C33": 172, "C44": 72.8, "C55": 50.8, "C66": 95.7}, "density_g_per_cm3": 7.42, "hydrostatic_bulk_modulus_GPa": 135, "bulk_modulus_bounds_GPa": [135, 140], "shear_modulus_bounds_GPa": [55.7, 68.8], "universal_anisotropy_index": 1.2, "bulk_over_shear_modulus": 2.21, "young_moduli_along_x_y_z_GPa": [252, 91.4, 95.1], "linear_compressibilities_along_x_y_z_per_TPa": [1.68, 2.07, 3.68], "longitudinal_sound_speed_km_per_s": 5.45, "transverse_sound_speed_km_per_s": 2.9, "mean_sound_speed_km_per_s": 3.24, "debye_temperature_K": 397, "minimum_lattice_thermal_conductivity_W_per_m_K": 1.1}, "ground_state": {"method": "r²SCAN", "program": "dft", "energy_above_hull_meV_per_atom": 23, "magnetic_order": "none"}, "run_times": {"this_property": ["r²SCAN relaxation in a fixed cell for the elastic constants, 7 runs (18 atoms, 80 k-points): from 25 s (5 steps) to 64 s (6 steps) on 16 vCPUs, summing to 4.9 min."]}}